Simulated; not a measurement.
{"formula": "CaMg2Au4Zn", "space_group": "R-3m", "property": "relaxed structure and formation energy", "method": {"name": "r²SCAN", "program": "dft", "known_error": "On alloys and other crystals with few anions or none in our tests, it missed measured formation enthalpies by 0.05 eV per atom and volumes by 1.5% on average. Its competing phases and elements may have used any of our builds. Put on one zero, their energies agreed within 0.13 meV per atom in nine of ten, but about one magnetic run in fifty ended in another state."}, "notes": ["A learned potential took the relaxation's first steps, and DFT finished it. No distortion of lower symmetry was looked for, except any that an order of spins or orbitals brings, so the crystal may be unstable against one.", "The values with spin–orbit coupling rest on a further run, with no atom moved. All the others leave it out.", "The hull is built from a list of measured and predicted phases of these elements, in the same method. Most of those were relaxed by a learned potential and then loosely by DFT, which in a few left the potential's cell as it was.", "In our tests the cohesive energies of 22 transition metals missed by 0.4 eV per atom on average, and a compound carries its elements' errors in proportion.", "The states at the Fermi level are averaged over about 0.1 eV.", "A label such as Au1 counts that element's sites, in the structure's order.", "Our list of phases has no other structure of this formula, so none was compared."], "structure": {"cell": {"a": 4.567, "c": 25.562}, "sites": [["Ca", "3a", 0, 0, 0], ["Mg", "6c", 0, 0, 0.24], ["Au", "6c", 0, 0, 0.1299], ["Au", "6c", 0, 0, 0.3977], ["Zn", "3b", 0, 0, 0.5]], "relaxed_in": "r²SCAN", "before_relaxation": {"source": "a calculated one from the Alexandria database", "space_group": "R-3m", "cell": {"a": 4.648, "c": 25.111}, "sites": [["Ca", "3a", 0, 0, 0], ["Mg", "6c", 0, 0, 0.2423], ["Au", "6c", 0, 0, 0.1286], ["Au", "6c", 0, 0, 0.394], ["Zn", "3b", 0, 0, 0.5]]}}, "values": {"formation_energy_eV_per_atom": -0.554, "energy_above_hull_meV_per_atom": 71, "cohesive_energy_eV_per_atom": 3.14, "band_gap_eV": 0.0, "states_at_fermi_level_per_eV_per_atom": 0.29, "unenhanced_sommerfeld_coefficient_mJ_per_K2_per_mol_of_atoms": 0.67, "density_g_per_cm3": 10.16, "volume_Å3_per_atom": 19.24, "magnetic_order": "none", "formation_energy_with_spin_orbit_eV_per_atom": -0.558, "band_gap_with_spin_orbit_eV": 0.0, "states_at_fermi_level_with_spin_orbit_per_eV_per_atom": 0.29, "dimensions_of_bonding": 3, "is_polar": false, "nearest_neighbours_Å": {"Au–Zn": 2.62, "Mg–Au": 2.74, "Ca–Au": 3.11}, "neighbours": {"Ca": "8 Au (6 at 3.11 and 2 at 3.32 Å) and 6 Mg at 3.56 Å", "Mg": "7 Au (3 at 2.74, 3 at 2.80 and 1 at 2.81 Å), 3 Zn at 3.23 Å and 3 Ca at 3.56 Å", "Au1": "4 Mg (3 at 2.80 and 1 at 2.81 Å), 3 Zn at 2.80 Å, 6 Au (3 at 3.12 and 3 at 3.24 Å) and 1 Ca at 3.32 Å", "Au2": "1 Zn at 2.62 Å, 3 Mg at 2.74 Å, 3 Ca at 3.11 Å and 3 Au at 3.12 Å", "Zn": "8 Au (2 at 2.62 and 6 at 2.80 Å) [cube]"}, "lowest_mixture_of_other_formulas": [{"formula": "MgAu", "space_group": "Pm-3m", "share_of_atoms": 0.5, "formation_energy_eV_per_atom": -0.61, "structure_is_from": "the Materials Project"}, {"formula": "CaAu2Zn", "space_group": "Pnma", "share_of_atoms": 0.5, "formation_energy_eV_per_atom": -0.64, "structure_is_from": "OQMD"}], "energy_above_that_mixture_meV_per_atom": 71}, "notes_on_the_results": {"notes": ["The formation energy is relative to fcc Ca, hcp Mg, fcc Au and hcp Zn.", "No lower state came from starting with parallel spins."]}, "run_times": {"relaxation_and_ground_state": ["The learned potential PET-MAD, first guess at the structure, which DFT may not use (8 atoms): 12 s on 4 vCPUs (AMD EPYC).", "r²SCAN single point, 5 runs (8 atoms): from 8 s (64 k-points, spin-polarised) to 26 s (256 k-points, spin-polarised, light settings) on 4 vCPUs (Intel Xeon), summing to 73 s.", "r²SCAN relaxation (8 atoms, 256 k-points, 5 steps): 16 s on 4 vCPUs (Intel Xeon).", "r²SCAN single point with band energies (8 atoms, 338 k-points, bands at 156 k-points): 9 s on 16 vCPUs (Intel Xeon).", "r²SCAN single point with density of states (8 atoms, 196 k-points, 1,568-point k-mesh for the density of states): 10 s on 16 vCPUs (AMD EPYC).", "r²SCAN+SOC single point with density of states (8 atoms, 196 k-points, 1,568-point k-mesh for the density of states): 39 s on 16 vCPUs (Intel Xeon).", "Together these used 22 vCPU-minutes."]}}